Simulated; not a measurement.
{"formula": "CsAuO2", "space_group": "Cmcm", "property": "electric field gradients and quadrupole couplings", "method": {"name": "r²SCAN", "program": "dft", "known_error": "These runs use's own PAW data, which differ from the ground state's."}, "notes": ["The gradients are for atoms at rest. Vzz is the tensor's principal value of largest size. A coupling is the size of eQVzz/h, for the isotope's tabulated quadrupole moment Q (Stone, IAEA, INDC(NDS)-0833, 2021).", "Spin–orbit coupling is left out, which can move the gradients at and beside Au. In our tests it moved some heavy elements' by next to nothing, and Bi's in Bi₂Se₃ by over half.", "The remaining notes are on the crystal's structure and ground state.", "In our tests on compounds of Rh, Ir, Pd, Pt or Au with oxygen or a halogen, the gap in r²SCAN was typically 30 to 50% narrower than HSE06's, which may itself be too wide."], "values": {"sites": {"Cs": {"Vzz_1e21_V_per_m2": 4.05, "asymmetry": 0.12, "isotope": "133Cs", "quadrupole_coupling_size_MHz": 0.336, "highest_NQR_line_MHz": 0.072}, "Au": {"Vzz_1e21_V_per_m2": -14.3, "asymmetry": 0.68, "Vzz_axis": "along c", "isotope": "197Au", "quadrupole_coupling_size_MHz": 189, "highest_NQR_line_MHz": 102}, "O": {"Vzz_1e21_V_per_m2": -14.2, "asymmetry": 0.37, "isotope": "17O", "quadrupole_coupling_size_MHz": 8.77, "highest_NQR_line_MHz": 2.56}}}, "structure": {"cell": {"a": 5.172, "b": 12.608, "c": 6.054}, "sites": [["Cs", "4c", 0, 0.1932, 0.25], ["Au", "4c", 0, 0.4978, 0.25], ["O", "8f", 0, 0.3953, 0.5044]], "relaxed_in": "r²SCAN", "starting_structure": "a calculated one from the Materials Project"}, "ground_state": {"method": "r²SCAN", "program": "dft", "energy_above_hull_meV_per_atom": 0, "magnetic_order": "none"}, "notes_on_the_results": {"notes": ["By Löwdin's projections in the DFT code, Au's d orbitals hold 9.00 electrons, and dxy + dx²−y² − (dxz + dyz)/2 − dz² is +0.39, with z along the axis of Vzz. These counts move charge from anions to cations, so they compare only between sites with like neighbours, and to about 0.03 electron. A positive imbalance makes Vzz more positive, but uneven p orbitals, which aren't counted, often outweigh it.", "The gradient at Au is less sure than the known error says. Those of linear gold(I) were 11 to 38% too small, and those of square-planar gold(III) up to 1.9 mm/s off, most of all where the measured one is near zero."]}, "run_times": {"this_property": ["r²SCAN single point with electric field gradients (8 atoms, 200 k-points): 29 s on 4 vCPUs (Intel Xeon).", "r²SCAN single point (8 atoms, 200 k-points): 11 s on 4 vCPUs (Intel Xeon).", "Together these used 2.7 vCPU-minutes."]}}